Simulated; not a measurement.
{"formula": "MgAs4", "space_group": "P4_12_12", "property": "point defect", "of": {"defect": "Ge on As's site", "site": ["As", "8b", 0.0692, 0.676, 0.7975]}, "method": {"name": "DD-RSH-CAM supercell at one k-point, with the atoms held where r²SCAN left them after a search in PBEsol, and corrected for its size", "program": "VASP 6.6.1, with our DFT code for the band gap and the permittivities, and pydefect 0.10.1 for the correction", "known_error": "Four deep acceptors' levels were 0.4 to 1.2 eV deeper than measured."}, "notes": ["Charges from +1 to −1 were calculated, in a supercell of 80 atoms whose images lie 10.9 Å apart. There, at one mean-value k-point, away from Γ, VASP relaxed nine defect structures with PBEsol, and then, with r²SCAN, the best at each charge that the defect held. A relaxation stops, often at its first step in the second functional, once it is predicted to gain under 4 meV more in the first or 8 meV in the second, and that gain is counted. One that runs out of steps may have up to 50 meV left. The size correction (after Kumagai and Oba) uses a static permittivity of 12.5 to 15.4 by axis. Of two sites it is on the one that is lowest at a charge of −1, by 0.59 eV in PBEsol. Its other charges were started only there, and on another site its levels may differ.", "Only the nearest neighbours are listed, so longer bonds may be left out.", "A shallow level's depth isn't the hybrid's own, since the model takes its mass and permittivity from the study in r²SCAN.", "The remaining notes are on the crystal's structure and ground state.", "The gap in r²SCAN is typically 20 to 30% too narrow, by our tests."], "caution": "Some of these results are doubtful; see the notes after them.", "structure": {"cell": {"a": 5.435, "c": 15.895}, "sites": [["Mg", "4a", 0.1974, 0.1974, 0], ["As", "8b", 0.0205, 0.9007, 0.1251], ["As", "8b", 0.0692, 0.676, 0.7975]], "relaxed_in": "r²SCAN", "starting_structure": "a measured one from the Crystallography Open Database"}, "values": {"host_band_gap_eV": 1.47, "stable_charges": [0, -1], "transition_levels": [{"charges": "0/-1", "above_valence_band_eV": 0.07, "below_conduction_band_eV": 1.4, "kind": "shallow acceptor"}]}, "ground_state": {"method": "r²SCAN", "program": "our DFT code", "energy_above_hull_meV_per_atom": 0, "magnetic_order": "none"}, "notes_on_the_results": {"notes": ["VASP then ran DD-RSH-CAM on two of the defect's structures and on the perfect cell, with the atoms held. Those are the states that were stable in r²SCAN or might become so, and the hybrid hasn't tested any other charge. The valence-band top is the perfect cell's highest level, moved by r²SCAN's step from its k-point to the true top, and the gap of 1.5 eV is DD-RSH-CAM's by our DFT code. DD-RSH-CAM's share of exact exchange falls from 100% at short range to 9% at long range, which is the inverse of the crystal's electronic permittivity, and is half way between at 0.4 Å.", "As the Fermi level rises through the gap, the defect's charge goes from 0 to −1. (0/−1) is shallow: no deeper state of its hole was found, and a hydrogen-like model with a calculated band mass of 1 free-electron masses binds it by roughly 0.067 eV. No positive state was found to be stable in the gap.", "Counting from the valence-band top, the study from r²SCAN's energies, in HSE06's gap of 1.5 eV, has (0/−1) shallow, about 0.067 eV from the valence-band top by a hydrogen-like model.", "At a charge of −1, it has 3 As at 2.46 to 2.50 Å and 1 Mg at 2.81 Å, where As had 3 As at 2.42 to 2.47 Å and 1 Mg at 2.96 Å.", "In DD-RSH-CAM some of the charge is in a band at a charge of 0, so that state is left out.", "These further numbers aren't settled. A state at a charge of 0 isn't counted, since some of the charge is in a band. If it is counted, then by DD-RSH-CAM's own states, at 0 and −1, (0/−1) lies 0.13 eV above the valence-band top. The energy of so spread a hole depends on the cell. At its one k-point, the perfect crystal's highest filled level lies 0.12 eV below the valence-band top, and the hole gains up to 0.13 eV by exchange with itself."]}, "run_times": {"this_property": ["Our DFT code, r²SCAN DFPT permittivity and Born charges with their ground state (20 atoms, 50 k-points, further k-points of its own for the field's response): 73 s on 16 vCPUs (AMD EPYC).", "Our DFT code, RPA@r²SCAN dielectric matrix at one q-point with its ground state (20 atoms, 2 k-points, 1,959 empty bands, 150 eV screening cutoff): 1.7 min on 16 vCPUs (Intel Xeon).", "Our DFT code, DD-RSH-CAM single point (20 atoms, 36 k-points): 3.8 min on 16 vCPUs (Intel Xeon).", "Our DFT code, DD-RSH-CAM's screened stand-in single point with band energies (20 atoms, 36 k-points, bands at 3 k-points): 10 min on 16 vCPUs (Intel Xeon).", "Our DFT code, r²SCAN single point (20 atoms, 18 k-points): 17 s on 4 vCPUs (Intel Xeon).", "Our DFT code, HSE06 single point with band energies (20 atoms, 36 k-points, bands at 3 k-points): 4.5 min on 16 vCPUs (Intel Xeon).", "Our DFT code, r²SCAN single point with band energies (20 atoms, 36 k-points, bands at 4 k-points): 36 s on 4 vCPUs (Intel Xeon).", "Our DFT code, r²SCAN DFPT Γ-point phonons, permittivity and Born charges with their ground state (20 atoms, 50 k-points, further k-points of its own for the field's response): 3.2 min on 16 vCPUs (AMD EPYC).", "pydefect, finite-size charge corrections, 9 runs: 2 to 3 s each on 4 vCPUs (AMD EPYC), summing to 20 s.", "Its runs, timed or not, include those on the perfect crystal, and the semilocal search for the defect's structures."]}}